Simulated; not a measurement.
{"title": "Sc dissolved in W", "series": ["Guests in W, on the host's site", "Sc in elemental metals, on the host's site"], "method": "Plane-wave PAW DFT in our DFT code, in a neutral periodic cell of the ideal crystal, of fixed size, at 0 K, with no zero-point energy or spin–orbit coupling. The learned potential PET-OMat-S 1.0 proposed starting structures, and gives none of the values. r²SCAN relaxed them with quicker settings: a 2×2×2 k-mesh, a smearing of 0.2 eV, coarser grids, larger cores for a host's late metals, and plane waves that fade out around 390 eV. r²SCAN's energies are single points at those structures, on a 5×5×5 mesh (interpolated from a coarser one) with that cutoff at 390 eV and a search for lower electronic and magnetic states, and are extrapolated from a smearing of 0.1 eV to none. PBEsol, RPBE and optB86b-vdW gave single points on the coarse mesh, with spin only where r²SCAN has moments and with those structures stretched to each one's own lattice, and take r²SCAN's correction for the mesh.", "definitions": "A solution energy is that of putting one guest atom in the crystal, and is positive where that costs energy. The guest comes from hexagonal close-packed Sc. A removed host atom joins the host. A relaxation volume is by how much the defect would swell a free crystal, from the cell's pressure. The strain energy is roughly what that swelling would take off the solution energy, and hasn't been taken off. A route's highest saddle includes the making of any vacancy, and so is its activation energy in equilibrium, along its easiest direction. Routes and sites that aren't listed aren't compared, and may be lower.", "known_errors": "These solution energies haven't been checked against measurements. In metals, solutes' activation energies by vacancies were on average 6% off the measured ones, and their differences 74%. That misses our mark for the differences. In tests, a final mesh 1.6 times as dense moved 9 solution energies by 0.03 eV on average (0.9% of their size, and 0.06 eV at most). Cells of twice the size moved 15 solution energies by 0.05 eV on average (1.4% of their size, and 0.19 eV at most). VASP in our DFT code's place moved 9 solution energies by 0.01 eV on average (0.3% of their size, and 0.03 eV at most).", "host": {"name": "W", "structure": "body-centred cubic", "space_group": "Im-3m (229)", "r²SCAN lattice constants, Å": [3.169, 3.169, 3.169], "r²SCAN bulk modulus, GPa": 319, "supercell": "108 sites, at least 13.44 Å from their images"}, "sites": {"on the W site": {"solution energy, eV": {"r²SCAN": 0.23, "PBEsol": 0.05, "RPBE": 0.23, "optB86b-vdW": -0.03}, "agreement": "r²SCAN, PBEsol, RPBE and optB86b-vdW put it from -0.03 to 0.23 eV, a spread of 113% of r²SCAN's value, and differ on its sign.", "in r²SCAN": {"guest's nearest atoms' distances, Å": {"W": [2.79, 2.79, 2.79, 2.79, 2.79, 2.79, 2.79, 2.79, 3.17, 3.17, 3.17, 3.17, 3.17, 3.17]}, "guest's Bader charge, e": 1.4, "guest's Bader volume, Å³": 9.2, "guest's moment, μB": 0.0, "relaxation volume, Å³": 2.9, "those distances in the perfect crystal, Å": {"W": [2.74, 2.74, 2.74, 2.74, 2.74, 2.74, 2.74, 2.74, 3.17, 3.17, 3.17, 3.17, 3.17, 3.17]}, "guest's distance from the site, Å": 0.0, "largest move of a host atom, Å": 0.04, "strain energy of the fixed cell, eV": 0.0, "atoms around the guest (x y z from it, Å)": "W -1.61 -1.61 1.61; W -1.61 -1.61 -1.61; W 1.61 -1.61 -1.61; W -1.61 1.61 -1.61; W 1.61 -1.61 1.61; W 1.61 1.61 -1.61; W -1.61 1.61 1.61; W 1.61 1.61 1.61; W 0.00 0.00 -3.17; W -3.17 0.00 0.00; W 0.00 -3.17 0.00; W 3.17 0.00 0.00; W 0.00 0.00 3.17; W 0.00 3.17 0.00"}}}, "compared": {"each route's highest saddle over the guest on its lowest site, eV": {"by vacancies": {"r²SCAN": 5.4, "PBEsol": 5.15, "RPBE": 4.84, "optB86b-vdW": 4.99}}}, "run_times": ["r²SCAN relaxation of the perfect supercell, in our DFT code (108 atoms): 88 s on 16 vCPUs (AMD EPYC).", "r²SCAN single points at the full cutoff, on the fine mesh with a search for lower electronic states, and on the coarse mesh, in our DFT code (108 atoms): 677 s on 16 vCPUs (AMD EPYC).", "single points in PBEsol, RPBE, optB86b-vdW, in our DFT code, 2 runs (108 atoms): 211 to 324 s each on 8 vCPUs (AMD EPYC).", "relaxations of a reference crystal or molecule in each functional, in our DFT code, 4 runs (1 to 2 atoms): 4 to 11 s each on 8 vCPUs (AMD EPYC).", "a search for single sites' forms with the learned potential PET-OMat-S 1.0, which only proposes structures (108 atoms): 45 s on 4 vCPUs (AMD EPYC).", "r²SCAN relaxations of one site, in our DFT code (108 atoms): 94 s on 8 vCPUs (AMD EPYC).", "r²SCAN single points at the full cutoff, on the fine mesh with a search for lower electronic states, and on the coarse mesh, in our DFT code (108 atoms): 40 s on one H100."]}